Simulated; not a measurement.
{"formula": "SrSO4", "space_group": "Pnma", "property": "point defect", "of": {"defect": "interstitial Cu"}, "method": {"name": "HSE06 supercell at one k-point, with the atoms held where r²SCAN left them after a search in PBEsol, and corrected for its size", "program": "VASP 6.6.1, with our DFT code for the band gap and the permittivities, and pydefect 0.10.1 for the correction", "known_error": "Twelve levels of V to Ni in five semiconductors, none an oxide or halide, lay 0.2 eV too near the valence band on average and up to 0.75."}, "notes": ["Charges from +3 to −3 were calculated, in a supercell of 96 atoms whose images lie 10.8 Å apart. There, at one mean-value k-point, away from Γ, VASP relaxed 16 defect structures with PBEsol, and then, with r²SCAN, the best at each charge that the defect held. A relaxation stops, often at its first step in the second functional, once it is predicted to gain under 4 meV more in the first or 8 meV in the second, and that gain is counted. One that runs out of steps may have up to 50 meV left. The size correction (after Kumagai and Oba) uses a static permittivity of 8 to 38 by axis.", "The study in r²SCAN has these doubts. A charge more negative than −1 would be unusual for this defect, and isn't counted. Its last electrons may be trapped on the host's atoms beside it. Whether a charge more negative than −1 is stable isn't known, since that turns on an energy that this method can't give. The hybrid ran only on its structures, so a level beside a charge of −3 isn't settled here either.", "Where Cu has a partly filled d or f shell, its levels are less sure, since its structures and spins come from semilocal functionals, and a hybrid too can misplace such a shell.", "Each charge's spin was chosen at a k-point that splits degenerate levels, and in PBEsol unless another came close there, so a higher one may be the true one. Only its likeliest places were calculated, so a lower one may have been missed. Only the nearest neighbours are listed, so longer bonds may be left out.", "The remaining notes are on the crystal's structure and ground state.", "The gap in r²SCAN is typically 20 to 30% too narrow, by our tests."], "caution": "Some of these results are doubtful; see the notes after them.", "values": {"host_band_gap_eV": 8.09, "stable_charges": [2, 1, -1], "further_charges_may_be_stable": true, "transition_levels": [{"charges": "+2/+1", "above_valence_band_eV": 1.69, "below_conduction_band_eV": 6.41}, {"charges": "+1/-1", "above_valence_band_eV": 5.39, "below_conduction_band_eV": 2.7}]}, "structure": {"cell": {"a": 8.361, "b": 5.353, "c": 6.883}, "sites": [["Sr", "4c", 0.1838, 0.25, 0.1572], ["S", "4c", 0.0629, 0.25, 0.6842], ["O", "4c", 0.1952, 0.25, 0.542], ["O", "4c", 0.4057, 0.25, 0.9095], ["O", "8d", 0.0781, 0.0249, 0.8104]], "relaxed_in": "r²SCAN", "starting_structure": "a measured one from the Crystallography Open Database"}, "ground_state": {"method": "r²SCAN", "program": "our DFT code", "energy_above_hull_meV_per_atom": 0, "magnetic_order": "none"}, "notes_on_the_results": {"notes": ["VASP then ran HSE06 on seven of the defect's structures and on the perfect cell, with the atoms held. Those are the states that were stable in r²SCAN or might become so, with any other spin that lay lowest in PBEsol but that neither of the two could hold, and the hybrid hasn't tested any other charge. The valence-band top is the perfect cell's highest level, moved by r²SCAN's step from its k-point to the true top, and the gap of 8.1 eV is HSE06's by our DFT code.", "As the Fermi level rises through the gap, the defect's charge seems to go from +2 to +1, then −1, then −3. (+2/+1) lies 1.69 eV above the valence-band top and 6.41 eV below the conduction-band bottom. (+1/−1) lies 5.39 eV above the valence-band top and 2.70 eV below the conduction-band bottom. It takes more than one electron at once (negative U), and there the charge 0 lies 0.87 eV higher. (−1/−3) isn't settled, and came out 6.47 eV above the valence-band top and 1.62 eV below the conduction-band bottom. It takes more than one electron at once (negative U), and there the charge −2 lies 0.67 eV higher.", "Counting from the valence-band top, the study from r²SCAN's energies, in the same gap, has (+2/+1) at 1.70 eV; (+1/−1) at 5.20 eV; (−1/−3) at 6.26 eV. Not all of that study's levels are settled.", "At a charge of +1, it has 3 O at 1.88 to 2.04 Å. At a charge of +2, with one unpaired electron and 71% of the atoms' spin on one Cu, it has 4 O at 1.86 to 2.08 Å. At a charge of −1, it has 2 O at 1.87 to 2.07 Å and 1 S at 2.05 Å, and 2 O atoms have moved 1.0 Å away from it. At a charge of −3, it has 1 O at 1.89 Å and 2 S at 2.05 to 2.15 Å, and 2 O atoms have moved 0.9 to 1.1 Å away from it.", "At a charge of −3, HSE06 leaves a force of 1.2 eV/Å, net of any in the perfect cell, on an atom, so that state might gain up to some tenths of an eV by relaxing.", "HSE06 often makes so wide a gap too narrow, by a few tenths of an eV or, in the widest, by over 2 eV, so levels may lie further from one edge or both than is given, and one just inside the true gap may be missed.", "Another form of this crystal is 2 meV per atom lower, so this one may be unstable to a distortion that this supercell can't hold."]}, "run_times": {"this_property": ["Our DFT code, r²SCAN single point (24 atoms, 36 k-points): 10 s on 4 vCPUs (AMD EPYC).", "Our DFT code, HSE06 single point with band energies (24 atoms, 24 k-points, bands at 3 k-points): 70 s on 16 vCPUs (AMD EPYC).", "Our DFT code, r²SCAN single point with band energies (24 atoms, 90 k-points, bands at 4 k-points): 19 s on 4 vCPUs (AMD EPYC).", "Our DFT code, r²SCAN DFPT Γ-point phonons, permittivity and Born charges with their ground state (24 atoms, 36 k-points, further k-points of its own for the field's response): 47 s on 16 vCPUs (AMD EPYC).", "pydefect, finite-size charge corrections, 26 runs: 2 to 4 s each on 4 vCPUs (AMD EPYC), summing to 69 s.", "Its runs, timed or not, include those on the perfect crystal, and the semilocal search for the defect's structures."]}}